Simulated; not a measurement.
{"formula": "Hg2Ge2AsP3", "space_group": "C2", "property": "self-trapping of a carrier as a small polaron", "of": {"carrier": "electron"}, "method": {"name": "r²SCAN supercell at one k-point, searched from several distortions in PBEsol, with the carrier's self-interaction avoided by taking its energy from an orbital of the distorted, neutral cell and its forces from a run with a twentieth of it", "program": "VASP 6.6.1, with our DFT code for the permittivities", "known_error": "In 34 cases in oxides and halides, of which only three were free holes, it agreed with measurement on whether a carrier traps itself."}, "notes": ["A starting distortion around a single atom was calculated for Ge and Hg, and for no other element.", "Only a few of the crystal's bonds and sites were distorted, so a trap elsewhere isn't ruled out.", "The values leave out spin–orbit coupling.", "The remaining notes are on the crystal's structure and ground state.", "The ground state's two gaps alone don't show whether spin–orbit coupling has inverted the bands."], "caution": "The crystal's structure or ground state is in some doubt; see the notes after the results.", "values": {"trapping_energy_eV": 0.0}, "structure": {"cell": {"a": 12.421, "b": 5.773, "c": 5.803, "beta": 117.37}, "sites": [["Hg", "4c", 0.1303, 0, 0.8684], ["Ge", "4c", 0.1263, 0.4854, 0.38], ["As", "2a", 0, 0.7164, 0], ["P", "2b", 0, 0.2701, 0.5], ["P", "4c", 0.2494, 0.2365, 0.282]], "relaxed_in": "r²SCAN", "starting_structure": "a calculated one from the Open Quantum Materials Database"}, "ground_state": {"method": "r²SCAN", "program": "our DFT code", "energy_above_hull_meV_per_atom": 22, "magnetic_order": "none"}, "notes_on_the_results": {"notes": ["The supercell has 48 atoms, and its images lie 10.7 Å apart. In that cell, at one mean-value k-point, away from Γ, VASP relaxed three starting distortions with PBEsol, in which none bound the electron, and then the likeliest of them with r²SCAN. In r²SCAN, at that k-point, the undistorted cell's lowest empty orbital is 46% on P, 27% on Ge, 19% on Hg and 8% on As, counting only what lies within spheres about the atoms, which would miss much of it if it is s-like.", "No self-trapped electron was found. From the likeliest starting structure it spread too far to count as localised in both functionals, even when the forces that it exerts on the atoms were artificially increased. So the trapping energy is given as 0. A large polaron, wider than the cell, isn't ruled out.", "The remaining notes are on the crystal's structure and ground state.", "In r²SCAN, a gap as narrow as this crystal's is often half the real one, or less."]}, "run_times": {"this_property": ["Our DFT code, r²SCAN single point (8 atoms, 48 k-points): 9 s on 4 vCPUs (Intel Xeon Platinum 8488C).", "Our DFT code, r²SCAN DFPT permittivity and Born charges with their ground state (8 atoms, 50 k-points): 1.9 min on 16 vCPUs (AMD EPYC).", "Our DFT code, r²SCAN DFPT Γ-point phonons with their ground state (8 atoms, 50 k-points): 11 min on 16 vCPUs (AMD EPYC)."]}}